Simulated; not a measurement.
{"formula": "Zr3O", "space_group": "R-3c", "property": "phonon spectrum", "method": {"name": "harmonic phonons by finite displacements in r²SCAN", "program": "The DFT code for the forces and phonopy 4.13 for the interpolation, with our own scripts for the force constants and sums", "known_error": "In our tests on crystals that r²SCAN makes metals without moments, the entropy at 298 K was typically 2% from the measured one and at worst 13% too low (13 crystals), the highest optical frequency at Γ, without any longitudinal shift, typically 4% and at worst 14% (14), and the zone's boundary wasn't tested."}, "notes": ["The force constants are from frozen waves at 4 distinct wavevectors, on a superlattice that is at least 11 Å across.", "The electrons are smeared by 0.15 eV, which weakens any anomaly that comes from the Fermi surface.", "The sums over the modes are given whether or not the crystal survives to each temperature, and leave out anharmonicity, thermal expansion and the electrons' part.", "The k-points can move a metal's low modes far: in our tests a denser mesh raised one by half in one metal, and made a large imaginary one real in another.", "An instability that the Fermi surface causes between the calculated wavevectors could be missed, as could a weak one to a uniform strain.", "The Debye temperature is that of a Debye spectrum with the same mean frequency, and can lie far from the usual one, which rests on the sound waves.", "The dispersion's lines are in the reciprocal axes of the conventional cell, and run from Γ up to the wave that doubles the primitive cell. A point with * is interpolated, which is least sure for the lowest branches, and can make a real mode imaginary.", "Wavevectors q are in the reciprocal axes of the conventional cell."], "values": {"has_imaginary_modes": false, "highest_frequency_cm-1": 438, "optical_frequencies_at_gamma_cm-1": [113, 113, 128, 128, 174, 174, 179, 189, 198, 198, 204, 215, 218, 218, 270, 407, 407, 424, 426, 438, 438], "frequencies_at_zone_boundary_cm-1": {"q = (0, 1/2, 1)": [91, 92, 105, 138, 138, 153, 156, 157, 161, 168, 169, 176, 191, 206, 209, 211, 223, 245, 410, 415, 424, 432, 435, 437], "q = (0, 0, 3/2)": [98, 98, 98, 98, 158, 158, 158, 158, 158, 158, 188, 188, 190, 190, 190, 190, 247, 247, 421, 421, 421, 421, 434, 434], "q = (1/2, 0, 1/2)": [105, 105, 117, 117, 143, 143, 164, 164, 165, 165, 183, 183, 189, 189, 206, 206, 241, 241, 420, 420, 427, 427, 431, 431]}, "dispersion_cm-1": {"(ζ, 0, 0)": {"ζ = 0": [0, 0, 0, 113, 113, 128, 128, 174, 174, 179, 189, 198, 198, 204, 215, 218, 218, 270, 407, 407, 424, 426, 438, 438], "ζ = 3/8*": [75, 81, 115, 124, 127, 149, 158, 168, 170, 176, 179, 180, 183, 201, 205, 214, 230, 251, 412, 418, 427, 429, 432, 434], "ζ = 3/4*": [85, 89, 124, 129, 136, 142, 150, 150, 163, 166, 173, 186, 191, 194, 208, 209, 234, 251, 416, 417, 424, 430, 433, 434], "ζ = 9/8*": [70, 77, 112, 121, 126, 142, 148, 163, 165, 171, 178, 183, 190, 193, 206, 212, 233, 257, 414, 414, 427, 430, 433, 433], "ζ = 3/2": [91, 92, 105, 138, 138, 153, 156, 157, 161, 168, 169, 176, 191, 206, 209, 211, 223, 245, 410, 415, 424, 432, 435, 437]}, "(ζ, ζ, 0)": {"ζ = 0": [0, 0, 0, 113, 113, 128, 128, 174, 174, 179, 189, 198, 198, 204, 215, 218, 218, 270, 407, 407, 424, 426, 438, 438], "ζ = 1/6*": [46, 71, 102, 125, 126, 143, 143, 174, 174, 176, 178, 181, 185, 208, 209, 217, 226, 257, 411, 413, 426, 428, 435, 435], "ζ = 1/4*": [72, 98, 120, 132, 135, 146, 155, 162, 169, 176, 180, 181, 188, 194, 205, 212, 231, 246, 416, 419, 426, 428, 432, 433], "ζ = 1/3*": [95, 113, 113, 130, 133, 150, 151, 163, 168, 173, 180, 184, 187, 191, 207, 208, 235, 237, 419, 421, 422, 426, 434, 434], "ζ = 1/2": [91, 92, 105, 138, 138, 153, 156, 157, 161, 168, 169, 176, 191, 206, 209, 211, 223, 245, 410, 415, 424, 432, 435, 437]}, "(0, 0, ζ)": {"ζ = 0": [0, 0, 0, 113, 113, 128, 128, 174, 174, 179, 189, 198, 198, 204, 215, 218, 218, 270, 407, 407, 424, 426, 438, 438], "ζ = 3/8*": [27, 27, 50, 114, 114, 131, 131, 173, 173, 178, 188, 192, 192, 204, 218, 218, 219, 269, 408, 408, 426, 428, 437, 437], "ζ = 3/4*": [54, 54, 95, 114, 114, 140, 140, 170, 170, 176, 183, 183, 186, 201, 215, 215, 227, 264, 411, 411, 429, 431, 433, 433], "ζ = 9/8*": [78, 78, 110, 110, 133, 150, 150, 166, 166, 171, 179, 179, 186, 195, 205, 205, 236, 256, 415, 415, 427, 427, 432, 433], "ζ = 3/2": [98, 98, 98, 98, 158, 158, 158, 158, 158, 158, 188, 188, 190, 190, 190, 190, 247, 247, 421, 421, 421, 421, 434, 434]}}, "density_of_states": {"bin_width_cm-1": 25, "percent_of_modes": [0, 1, 2, 4, 8, 12, 15, 16, 10, 6, 1, 0, 0, 0, 0, 0, 11, 14]}, "mean_frequency_cm-1": 231, "mean_frequency_by_element_cm-1": {"Zr": 170, "O": 411}, "debye_temperature_of_the_mean_frequency_K": 442, "widest_gap_cm-1": 137, "branch_groups": [{"branches": 18, "range_cm-1": [0, 270], "kinetic_energy_percent": {"Zr": 98}}, {"branches": 6, "range_cm-1": [407, 438], "kinetic_energy_percent": {"O": 95}}], "zero_point_energy_meV_per_atom": 42.9, "vibrational_free_energy_meV_per_atom": {"50 K": 43, "100 K": 40, "200 K": 27, "298 K": 3, "600 K": -110, "1000 K": -317}, "vibrational_entropy_J_per_K_mol_atoms": {"50 K": 1.7, "100 K": 7.5, "200 K": 18.7, "298 K": 27.0, "600 K": 43.4, "1000 K": 55.9}, "isochoric_heat_capacity_J_per_K_mol_atoms": {"50 K": 4.5, "100 K": 12.4, "200 K": 19.6, "298 K": 22.1, "600 K": 24.2, "1000 K": 24.7}, "isochoric_specific_heat_at_298_K_J_per_g_K": 0.305, "mean_on_site_force_constant_N_per_m": {"Zr": 173, "O": 163}, "rms_displacement_along_one_axis_at_298_K_Å": {"Zr": 0.067, "O": 0.071}, "rms_displacement_along_one_axis_at_0_K_Å": {"Zr": 0.035, "O": 0.053}, "rms_displacement_by_axis_at_298_K_Å": {"Zr": {"c": 0.066, "perpendicular to c": 0.067}, "O": {"c": 0.07, "perpendicular to c": 0.072}}}, "structure": {"cell": {"a": 5.656, "c": 15.581}, "sites": [["Zr", "18e", 0.3419, 0, 0.25], ["O", "6b", 0, 0, 0]], "relaxed_in": "r²SCAN", "starting_structure": "a measured one from the Crystallography Open Database"}, "ground_state": {"method": "r²SCAN", "program": "dft", "energy_above_hull_meV_per_atom": 0, "magnetic_order": "none"}, "notes_on_the_results": {"notes": ["The zone's boundary is listed only where a wave doubles the cell. The softest mode there has 94% of its kinetic energy on Zr, and moves the atoms mostly perpendicular to c."]}, "run_times": {"this_property": ["r²SCAN single point (8 atoms, 784 k-points): 34 s on 4 vCPUs (Intel Xeon).", "r²SCAN single point, 22 runs: from 16 s (8 atoms, 784 k-points) to 1.8 min (16 atoms, 392 k-points) on 16 vCPUs, summing to 17 min.", "phonopy, phonon spectrum and thermal properties from given force constants (8 atoms): 2 s on 4 vCPUs (AMD EPYC).", "phonopy, phonon density of states from given force constants (8 atoms): 1 s on 4 vCPUs (AMD EPYC).", "phonopy, phonon dispersion from given force constants (8 atoms): 1 s on 4 vCPUs (AMD EPYC).", "Together these used 4.6 vCPU-hours."]}}